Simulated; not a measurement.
{"formula": "Zr3Ti", "space_group": "Pmmn", "property": "optical response and colour of a metal", "method": {"name": "r²SCAN", "program": "dft", "known_error": "In our tests on 21 metals, its reflectance near 633 nm missed the measured one by 4 percentage points in the median, but by 19 to 28 in copper, TiN and AuAl₂, and in an earlier test by 38 in VN."}, "notes": ["The spectrum is that of independent particles, without local fields or spin–orbit coupling. The free electrons' damping isn't calculated, but taken as 0.1 eV. The transitions between bands are smeared by 0.1 eV, and their lifetimes, which would smooth peaks and dips, are left out.", "A reflectance is a flat surface's at normal incidence, and the colour is that of its mirror reflection in daylight. They and ε are means over polarisations. The film is free-standing and has that mean ε, and the sunlight is AM1.5G. The sphere is far smaller than the wavelength, and a value for a range is a mean over photon energy.", "The lowest plasmon is taken as the first energy at which ε₁ rises through zero with an ε₂ under 2, or under 5 if that zero is sharp. The strongest peak of energy loss can lie far higher. Over 8 eV ε₁ often grazes zero, so the plasmon can be many eV wide, and another zero could have counted. Its energy hasn't been tested against measurement."], "values": {"unscreened_plasma_energy_of_free_electrons_eV": 3.32, "least_unscreened_plasma_energy_over_polarisations_eV": 3.21, "polarisation_of_plasmon_and_onset": "none, as they are those of the mean ε", "lowest_plasmon_eV": 9.48, "interband_onset_eV": null, "reflectance_percent": {"450 nm": 62, "550 nm": 64, "633 nm": 62, "650 nm": 61}, "permittivity_at_633_nm": {"ε1": -1.7, "ε2": 31}, "interband_ε2": {"0.5 eV": 56, "0.75 eV": 63, "1 eV": 51, "1.25 eV": 43, "1.5 eV": 33, "2 eV": 31, "3 eV": 15, "5 eV": 8.1}, "plasmonic_quality_−ε1/ε2_at_633_nm": 0.05, "colour_CIELAB": {"L*": 83, "a*": 0, "b*": 1, "C*": 1}, "sunlight_absorbed_by_an_opaque_piece_percent": 37, "daylight_through_a_10_nm_film_percent": 15, "width_of_hyperbolic_range_eV": 0.0, "absorption_of_a_small_sphere_in_water_um2_per_um3": {"400 to 700 nm": 12, "700 to 1350 nm": 3.7}, "mean_interband_ε2_from_800_to_2500_nm": 50}, "structure": {"origin_choice": 2, "cell": {"a": 5.022, "b": 6.343, "c": 5.507}, "sites": [["Zr", "2a", 0.25, 0.25, 0.1508], ["Zr", "4e", 0.25, 0.0024, 0.6701], ["Ti", "2b", 0.25, 0.75, 0.1739]], "relaxed_in": "r²SCAN", "starting_structure": "a calculated one from the Open Quantum Materials Database"}, "ground_state": {"method": "r²SCAN", "program": "dft", "energy_above_hull_meV_per_atom": 44, "magnetic_order": "none"}, "notes_on_the_results": {"notes": ["The free electrons' plasma energy is 3.32 eV (3.5 along a, 3.2 along b and 3.2 along c). The mean ε₁ first rises through zero at 0.48 eV, but with an ε₂ of 66 that is too damped to count as a plasmon. The lowest zero that is sharp, or has little loss, is the plasmon at 9.48 eV.", "The mean ε₂ of the transitions between bands is already over 1 at 0.3 eV, the lowest energy that is looked at, so no onset is given. A clear window, in which it stays under 1 just above the plasmon, is looked for only where the plasmon lies under 5 eV.", "At 633 nm, by axis, ε is −14 + 32i along a, 4.1 + 30i along b and 4.7 + 31i along c. Depending on the polarisation, it reflects 69% along a, 58% along b and 58% along c, a contrast of 11 points.", "The absorption of a small sphere of it in water has no strong, clear peak between 0.5 and 5 eV, but rises to 62 μm² per μm³ by 5 eV. The sphere's plasmon needs ε₁ near −3.5 and a small ε₂.", "From 0.81 eV to 2.14 eV, ε₁ is negative for one polarisation and positive for another, and that is the widest of several such stretches. But to count as hyperbolic it has to be larger in size than ε₂ in both, and no such range is 0.05 eV wide. Within that stretch it comes nearest at 0.95 eV, where ε is −25 + 80i along a, 13 + 45i along b and 14 + 46i along c."]}, "run_times": {"this_property": ["r²SCAN single point with independent-particle optics (8 atoms, 350 k-points, 175-point k-mesh for the optics, 142 bands, k·p interpolation between the k-points): 94 s on 4 vCPUs (AMD EPYC)."]}}